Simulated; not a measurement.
{"conductor": "NiSi (MnP type)", "space_group": "Pnma", "boundary": "(011) twin boundary", "disorientation_deg": 62, "guest": "Al in place of Si", "series": ["The resistance that guests add to the (011) twin boundary of NiSi (MnP type)", "The resistance that Al adds to conductors' grain boundaries"], "method": "Landauer transmission at zero bias between two semi-infinite perfect crystals, from plane-wave PAW DFT in our DFT code, in r²SCAN, PBEsol and LAK (the meta-GGA of Lebeda, Aschebrock and Kümmel), all on one structure. The junction's potential comes from a slab of 140 atoms, with about 15 Å or more of each crystal, k-points that span 38 Å or more, a Gaussian smearing of 0.1 eV and no search for lower electronic states. Each crystal's potential comes from a bulk run of its own. The plane waves fade out smoothly around 480 eV in r²SCAN, 360 eV in PBEsol and 570 eV in LAK. The conductance per area, G, is averaged over the electrons' energies at 300 K, with the atoms at rest, and is summed over 1,136 inequivalent k-points in r²SCAN, which the program refined. With G₁ and G₂ the perfect crystals' ballistic conductances, the specific resistance is 1/G − (1/G₁ + 1/G₂)/2, a formula that takes the arriving electrons' directions to be randomised. 1 fΩ m² is 10⁻¹⁵ Ω m². Those sizes and methods are of the cell with 3.01 guests per nm². The clean boundary has the same cutoffs, in its own repeat.", "structure_found_by": "The clean boundary is flat, ordered and at 0 K. 854 trials on interatomic potentials, ranked by the learned potential PET-MAD, proposed its forms, at the crystal's own composition. r²SCAN relaxed the best in a periodic bicrystal, whose boundaries are about 14 Å apart, and this is the lowest that ended soundly, or the simplest that ties with it. It was then set between two perfect crystals at r²SCAN's lattice, which were held at the offset of that bicrystal's grains, and r²SCAN relaxed the 20 Å between them again, in a slab with about 7 Å or more of each. At 1.51 guests per nm², a learned potential proposed the guest's sites, r²SCAN relaxed 2 of them, and the lowest sound one was taken. Each denser cell starts from that site in a smaller repeat, with no new search, so it needn't be the lowest form at its coverage, and whether it would form wasn't calculated. Every cell was relaxed as a bicrystal with guests at one of its two boundaries, whose grains could part and slide, and then between perfect crystals as the clean one was. The guests are an ordered array, and not a random one. The dilute guest had no moment over 0.1 μB, so no cell has spin.", "tests": "On 15 ordered grain boundaries in 11 conductors, 25 Å of each crystal in the slab changed the resistance by at most 0.5%. Relaxing a region about 10 Å thicker around each of those boundaries changed its resistance by at most 2%. As a second code, SIESTA with TBtrans repeated 200 of our smaller ordered boundaries in PBEsol, on the same structures and by the same formula. Of those, 95 had a guest, and 183 were drawn at random. It gave no result on 2 more. Our DFT code's whole resistance differed from SIESTA's by a median 1.3%, and by at most 20%. In seven null tests, in which the guest was the host's own atom in a shaken supercell, the resistance came within 1.5% of the clean boundary's, and our margin for a real change is twice that. Without the refined run, what the guests add in the main method moved by a median 0.2% of the clean boundary's resistance, and by at most 3%, in 51 cells of 19 cases. A null test at copper's coherent twin was then 3.6% off, so without that run the margin is 7% at a boundary that reflects under a tenth.", "lab_check": "We found no usable measurement of what a known amount of an impurity adds to a boundary's resistance. On elemental metals' clean boundaries this method missed its lab check, as in earlier studies, since real polycrystals resisted up to several times as much.", "the_dilute_site": {"about": "In r²SCAN, PBEsol and RPBE, on r²SCAN's structures, scaled to each method's lattice, at a fixed length and at 0 K. A negative energy favours the boundary over the guest's lowest such site in the bulk. In 20 tests, twice the area moved such an energy by about 0.04 eV on average (3 to 6% of the mean size), and by 0.2 eV at most. The lab check above isn't of these energies.", "sort": "in place of Si", "distance_from_the_boundary's_plane_A": 1.0, "segregation_energy_eV": {"r²SCAN": 0.07, "PBEsol": 0.07, "RPBE": 0.06}}, "by_coverage": [{"guests_per_nm2": 1.51, "guests'_spacing_along_their_rows_and_between_those_A": [8.3, 8.0], "doubts": ["Some of these results are doubtful; see the notes after them."], "results": {"r²SCAN": {"specific_resistance_fOhm_m2": 2.07, "conductance_per_fOhm_m2": 0.2598, "perfect_crystal's_ballistic_conductance_per_fOhm_m2": 0.563, "percent_of_channels_reflected": 53.8, "program's_estimate_of_the_k_sum's_error_in_the_conductance_percent": 0.7}, "PBEsol": {"specific_resistance_fOhm_m2": 1.98, "conductance_per_fOhm_m2": 0.2676, "perfect_crystal's_ballistic_conductance_per_fOhm_m2": 0.57, "percent_of_channels_reflected": 53.0, "program's_estimate_of_the_k_sum's_error_in_the_conductance_percent": 0.7}, "LAK": {"specific_resistance_fOhm_m2": 2.13, "conductance_per_fOhm_m2": 0.2553, "perfect_crystal's_ballistic_conductance_per_fOhm_m2": 0.559, "percent_of_channels_reflected": 54.4, "program's_estimate_of_the_k_sum's_error_in_the_conductance_percent": 0.7}}, "clean_boundary's_specific_resistance_fOhm_m2": {"r²SCAN": 1.84, "PBEsol": 1.78, "LAK": 1.89}, "added_resistance_fOhm_m2": {"r²SCAN": 0.23, "PBEsol": 0.2, "LAK": 0.24}, "added_as_percent_of_the_clean": {"r²SCAN": 13, "PBEsol": 11, "LAK": 13}, "agreement": "All 3 methods with a value have it raise the resistance, by 11% to 13%.", "in_r²SCAN": {"guest's_neighbours_within_1.25_times_its_shortest_bonds_A": {"Ni": [2.38, 2.39, 2.39, 2.44, 2.44, 2.46], "Si": [2.63, 2.66]}, "widening_over_the_clean_boundary_A": 0.02, "grains'_slide_from_the_start_A": 0.03, "largest_change_in_a_distance_under_3.5_A_from_the_start_A": 0.01, "guest's_Bader_charge_e": 1.97}, "notes_on_the_results": {"doubts": ["In r²SCAN and PBEsol and LAK this cell or the clean one lacks the second, refined self-consistent run, so their difference is less sure."]}}, {"guests_per_nm2": 3.01, "guests'_spacing_along_their_rows_and_between_those_A": [5.1, 6.5], "doubts": ["Some of these results are doubtful; see the notes after them."], "results": {"r²SCAN": {"specific_resistance_fOhm_m2": 2.34, "conductance_per_fOhm_m2": 0.2429, "perfect_crystal's_ballistic_conductance_per_fOhm_m2": 0.563, "percent_of_channels_reflected": 56.8, "program's_estimate_of_the_k_sum's_error_in_the_conductance_percent": 0.6}, "PBEsol": {"specific_resistance_fOhm_m2": 2.25, "conductance_per_fOhm_m2": 0.2496, "perfect_crystal's_ballistic_conductance_per_fOhm_m2": 0.57, "percent_of_channels_reflected": 56.2, "program's_estimate_of_the_k_sum's_error_in_the_conductance_percent": 0.6}, "LAK": {"specific_resistance_fOhm_m2": 2.39, "conductance_per_fOhm_m2": 0.2393, "perfect_crystal's_ballistic_conductance_per_fOhm_m2": 0.559, "percent_of_channels_reflected": 57.2, "program's_estimate_of_the_k_sum's_error_in_the_conductance_percent": 0.7}}, "clean_boundary's_specific_resistance_fOhm_m2": {"r²SCAN": 1.84, "PBEsol": 1.78, "LAK": 1.89}, "added_resistance_fOhm_m2": {"r²SCAN": 0.5, "PBEsol": 0.47, "LAK": 0.5}, "added_as_percent_of_the_clean": {"r²SCAN": 27, "PBEsol": 26, "LAK": 27}, "agreement": "All 3 methods with a value have it raise the resistance, by 26% to 27%.", "in_r²SCAN": {"guest's_neighbours_within_1.25_times_its_shortest_bonds_A": {"Ni": [2.38, 2.38, 2.39, 2.44, 2.45, 2.46], "Si": [2.64, 2.69]}, "widening_over_the_clean_boundary_A": 0.04, "grains'_slide_from_the_start_A": 0.14, "largest_change_in_a_distance_under_3.5_A_from_the_start_A": 0.14, "guest's_Bader_charge_e": 1.97}, "notes_on_the_results": {"doubts": ["In r²SCAN and PBEsol and LAK this cell or the clean one lacks the second, refined self-consistent run, so their difference is less sure."]}}], "the_boundary": {"about": "In r²SCAN, for the clean boundary in the periodic bicrystal. A bond joins unlike atoms within 2.94 Å. An atom is disturbed if its neighbours lie, as a root mean square, over a tenth of the shortest bond from their places in either grain.", "lattice_constants_A": [5.111, 3.345, 5.569], "energy_J_m2": 0.279, "excess_volume_A3_per_A2": 0.04, "repeat's_area_A2": 33.2, "the_boundary's_plane_is": "a glide plane", "disturbed_atoms_per_nm2": 12.0, "net_bonds_missing_per_nm2": 0.0, "shortest_distances_A": {"bicrystal": {"Ni–Ni": 2.6, "Ni–Si": 2.22, "Si–Si": 2.59}, "bulk": {"Ni–Ni": 2.64, "Ni–Si": 2.26, "Si–Si": 2.65}}}, "structure_at_3.01_guests_per_nm2": {"guest's_place_among_the_atoms_between_counted_from_0": 24, "repeat_in_the_plane_A": [[5.111, 0.0, 0.0], [0.0, 6.4961, 0.0]], "lower_crystal": {"fills_the_heights_below_A": 4.316, "vectors_A": [[5.111, 0.0, 0.0], [0.0, 6.4961, 0.0], [0.0, 1.7221, 2.8673]], "atoms_A": [["Ni", 3.872, 1.161, 8.441], ["Ni", 6.349, 4.409, 8.441], ["Ni", 8.905, 3.826, 8.792], ["Ni", 6.428, 0.578, 8.792], ["Si", 4.747, 4.052, 6.705], ["Si", 5.474, 2.526, 9.573], ["Si", 8.03, 0.935, 10.528], ["Si", 7.302, 2.461, 7.661]]}, "atoms_between_A": [["Si", 2.922, 3.964, 4.795], ["Si", 2.191, 0.717, 4.795], ["Ni", 3.87, 5.908, 5.582], ["Ni", 1.239, 2.665, 5.577], ["Ni", 3.794, 2.079, 5.918], ["Ni", 1.315, 5.322, 5.917], ["Si", 0.364, 0.778, 6.694], ["Si", 4.751, 4.019, 6.711], ["Si", 2.189, 2.414, 7.661], ["Si", 2.915, 5.657, 7.661], ["Ni", 3.871, 1.115, 8.43], ["Ni", 1.244, 4.352, 8.452], ["Ni", 1.32, 0.537, 8.766], ["Ni", 3.796, 3.764, 8.792], ["Si", 4.74, 5.73, 9.519], ["Si", 0.365, 2.461, 9.604], ["Si", 2.902, 0.864, 10.536], ["Si", 2.201, 4.092, 10.556], ["Ni", 1.209, 6.036, 11.208], ["Ni", 3.879, 2.788, 11.331], ["Ni", 3.804, 5.465, 11.581], ["Ni", 1.334, 2.226, 11.711], ["Si", 0.294, 4.178, 12.443], ["Si", 4.816, 0.873, 12.445], ["Al", 2.185, 5.846, 13.373], ["Si", 2.962, 2.535, 13.468], ["Ni", 1.286, 3.817, 14.425], ["Ni", 3.876, 4.454, 14.443], ["Ni", 3.894, 0.608, 14.461], ["Ni", 1.297, 1.269, 14.491], ["Si", 0.443, 5.8, 15.354], ["Si", 4.725, 2.562, 15.381], ["Si", 2.305, 4.32, 16.338], ["Si", 2.848, 1.062, 16.365], ["Ni", 3.922, 5.65, 17.079], ["Ni", 1.242, 2.408, 17.094], ["Ni", 3.813, 2.946, 17.489], ["Ni", 1.34, 6.186, 17.492], ["Si", 4.79, 1.018, 18.248], ["Si", 0.367, 4.264, 18.252], ["Si", 2.949, 5.86, 19.188], ["Si", 2.21, 2.614, 19.195], ["Ni", 3.893, 3.914, 19.99], ["Ni", 1.265, 0.665, 19.991], ["Ni", 3.818, 1.246, 20.335], ["Ni", 1.341, 4.497, 20.337], ["Si", 0.386, 2.549, 21.107], ["Si", 4.771, 5.797, 21.109], ["Si", 2.215, 0.912, 22.072], ["Si", 2.945, 4.16, 22.072], ["Ni", 1.263, 5.461, 22.853], ["Ni", 3.895, 2.212, 22.854], ["Ni", 1.339, 2.801, 23.189], ["Ni", 3.82, 6.048, 23.19], ["Si", 4.77, 4.102, 23.978], ["Si", 0.39, 0.854, 23.977]], "upper_crystal": {"fills_the_heights_above_A": 24.456, "vectors_A": [[-5.111, 0.0, 0.0], [0.0, -6.4961, 0.0], [0.0, -1.7221, 2.8673]], "atoms_A": [["Ni", 6.373, 0.713, 19.979], ["Ni", 3.896, -2.536, 19.979], ["Ni", 1.341, -1.952, 20.33], ["Ni", 3.818, 1.296, 20.33], ["Si", 5.498, -2.178, 18.243], ["Si", 4.771, -0.652, 21.11], ["Si", 2.215, 0.939, 22.066], ["Si", 2.943, -0.587, 19.199]]}}, "notes_on_the_results": {"doubts": ["In r²SCAN the guest hardly binds to this boundary, if at all, so it wouldn't gather there. Its site lies 1.0 Å from the plane."]}, "run_times": ["r²SCAN relaxation between two leads, in our DFT code (96 atoms): 15 s on one H200.", "r²SCAN relaxation of a bicrystal and its third vector, in our DFT code, 4 runs (80 to 160 atoms): 22 to 135 s each on 32 vCPUs (AMD EPYC, AMD EPYC 9755).", "r²SCAN relaxation between two leads, in our DFT code, 2 runs (96 to 192 atoms): 152 to 358 s each on 32 vCPUs (AMD EPYC 9755).", "r²SCAN transmission in our DFT code, 2 runs (140 to 280 atoms): 152 to 358 s each on one H100.", "PBEsol transmission in our DFT code, 2 runs (140 to 280 atoms): 163 to 579 s each on one H100.", "LAK transmission in our DFT code, 3 runs (140 to 280 atoms): 76 to 441 s each on one H100.", "r²SCAN transmission in our DFT code (140 atoms): 1,315 s on 32 vCPUs (AMD EPYC).", "PBEsol transmission in our DFT code (140 atoms): 1,301 s on 32 vCPUs (AMD EPYC 9755)."]}